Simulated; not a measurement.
{"material": "amorphous SiO₂/largely crystalline HfO₂ with an oxide layer of 50% Ag and 50% V", "family": "dipole layers between amorphous silica and largely crystalline hafnia", "design": {"dopant": "Ag", "codopant": "V", "share": 50}, "added_cations_1e14_per_cm2": {"Ag": 3.63, "V": 3.63}, "method": "Learned potentials made this structure. NEP89 quenched the two films, and PET-MAD relaxed them, and then, with every mass set to 25 u, melted the middle of the stack at 5000 K, held it at 3200 K for 4.5 ps, cooled it to 1400 K in 9 ps and then to 100 K, and relaxed it. r²SCAN at 500 eV (PAW, Γ point, dipole correction) then relaxed it for up to 12 steps, towards 0.12 eV/Å. Atoms tagged 0 stayed where the potentials put them, and those tagged 2 moved as one body. The undoped stacks' and crystalline oxides' values were calculated beforehand in the DFT code, with the same PAW files. A threshold shift is the vacuum step of a blank, which is the same stack with a layer of HfO₂, less this stack's.", "check_against_measurements": "This method missed its check: for six elements, differences between mean shifts were 0.32 V off, where 0.25 was allowed and predicting no change gives 0.44. That supports a large change's direction, and not its size. The other quantities are unchecked. No measured shift was compared for Ag. No measured shift was compared for V.", "limits": "There is no silicon channel, gate metal or fixed charge, and the layer was put at the interface by hand. The potentials have no explicit long-range electrostatics. PET-MAD's energies favour large dipoles more than r²SCAN's do, so it probably exaggerates differences between layers. The slab's free faces can set its gap. The melt's height is fixed by an assumed volume for each oxide, which the added thickness mostly repeats.", "note": "This is one small glass. Its step scatters from glass to glass by 0.6 to 1.2 V, depending on the layer, so only the mean of many is a prediction. A state's shares are as the DFT code divides it among the atoms, and another division would give other shares.", "zero_of_the_shifts": "The blank only adds HfO₂ to HfO₂, which should shift nothing, yet its vacuum step lies 0.26 ± 0.05 V from that of the stack with no layer, for an unknown cause. So the zero of these shifts is unsure by about that much, and those from the blank were mostly more negative than the measured ones.", "threshold_shift_of_all_cells_V": {"mean": -0.588, "standard_error": 0.077, "cells": 123, "mean_from_the_stack_with_no_layer": -0.32}, "r2SCAN": {"vacuum_step_hafnia_less_silica_eV": -0.577, "slab_gap_eV": 1.466, "highest_filled_state_shares": {"Si": 0.01, "O": 0.37, "Hf": 0.01, "V": 0.01, "Ag": 0.59}, "lowest_empty_state_shares": {"Si": 0.0, "O": 0.22, "Hf": 0.03, "V": 0.72, "Ag": 0.03}, "threshold_shift_V": -1.335, "largest_force_left_eV_per_angstrom": 0.108, "dopants": {"Ag": {"effective_coordination_number": 3.63, "oxygen_bond_angstrom": 2.388, "share_of_its_oxygens_on_Si": 0.43, "share_of_its_oxygens_on_Hf": 0.43}, "V": {"effective_coordination_number": 4.23, "oxygen_bond_angstrom": 1.755, "share_of_its_oxygens_on_Si": 0.17, "share_of_its_oxygens_on_Hf": 0.61}}, "Si_O_Si_bridges": 44, "oxygens_on_one_Si": 8, "O_O_bonds": 0}, "structure_from_the_learned_potentials": {"cell_angstrom": [10.5, 10.5, 29.0], "elements": "Si Si O O O O Si Si O Si Si Si O O Si O O O O O Si Si Si O Si Si O O Si Si O Si O O O O O Si Si O O O O O O O O O O O Si O Si O O O Si O O O Si O O O O O O O O Si Si O O O O O O O O Hf Hf O Hf Hf O O Hf O O Hf Hf O O O Hf O O O O O O O Hf O O Hf Hf Hf Hf O O Hf Hf O O O Hf Hf O O O O O O Hf O O Hf Hf O O O O Hf O O Hf O O O Hf O Hf O O V V Ag O Ag Ag O V O O O O O O O O O V Ag", "tags": "01010001011101111101010101100000111011110001101110110101101000011001101012222211222222211221121212121111111222211221222111212212121221111122111111111111111111111111", "positions_angstrom": [[0.085, 1.847, 6.156], [1.441, 8.584, 9.268], [5.733, 1.923, 8.819], [0.685, 2.797, 12.081], [9.48, 2.924, 5.525], [9.494, 8.159, 6.096], [8.336, 3.964, 6.152], [3.019, 10.063, 11.359], [6.788, 7.422, 5.866], [2.162, 2.303, 12.63], [6.9, 0.866, 9.249], [6.224, 9.509, 11.387], [6.843, 3.628, 5.577], [4.253, 5.496, 11.092], [4.189, 6.217, 12.566], [3.198, 3.474, 12.216], [5.456, 7.183, 12.816], [2.089, 9.265, 12.418], [8.656, 5.58, 6.047], [9.895, 5.647, 14.733], [0.212, 9.227, 6.447], [0.234, 4.082, 11.171], [4.4, 2.756, 8.424], [9.868, 5.13, 12.067], [8.275, 7.118, 6.528], [6.881, 8.328, 8.918], [2.437, 9.741, 9.858], [4.267, 8.167, 5.085], [3.259, 9.254, 5.835], [3.869, 7.798, 8.203], [1.657, 8.867, 5.724], [5.261, 3.991, 5.838], [7.423, 1.999, 17.776], [6.711, 8.1, 15.115], [2.689, 6.84, 12.51], [4.216, 2.88, 5.213], [6.816, 9.297, 12.872], [1.44, 7.814, 12.132], [6.813, 7.776, 13.54], [3.61, 3.367, 9.646], [1.594, 2.156, 5.607], [10.28, 0.24, 5.96], [2.362, 7.375, 8.631], [5.262, 7.981, 9.07], [2.842, 4.346, 18.265], [8.092, 7.309, 8.148], [8.357, 1.537, 9.165], [2.756, 1.095, 11.713], [6.643, 0.509, 10.844], [3.715, 9.208, 7.405], [0.757, 0.363, 16.823], [6.943, 9.924, 8.431], [5.203, 6.975, 5.764], [7.131, 8.441, 10.524], [8.313, 3.641, 7.732], [0.192, 7.46, 13.074], [9.602, 6.231, 13.257], [0.012, 2.103, 7.758], [0.82, 7.87, 10.598], [4.516, 6.73, 7.204], [3.172, 1.799, 5.884], [5.078, 5.465, 5.138], [3.427, 1.845, 7.495], [1.614, 4.786, 10.623], [9.874, 3.578, 9.895], [3.462, 0.288, 5.328], [4.916, 3.97, 7.45], [4.113, 9.86, 16.429], [4.584, 9.578, 11.379], [9.313, 2.744, 8.626], [3.16, 4.317, 10.849], [0.502, 9.185, 8.066], [0.355, 2.54, 19.894], [4.226, 4.221, 22.103], [1.749, 2.466, 23.86], [4.558, 5.971, 23.914], [9.808, 2.464, 23.915], [1.75, 5.968, 23.861], [5.617, 6.102, 19.872], [6.054, 9.415, 16.423], [3.116, 9.468, 22.387], [6.998, 9.469, 23.859], [5.703, 7.717, 23.489], [0.452, 4.213, 23.49], [4.226, 0.719, 22.103], [1.698, 7.718, 21.902], [0.451, 7.714, 23.489], [3.461, 2.043, 16.609], [8.004, 9.417, 20.29], [0.454, 0.714, 23.49], [8.366, 9.467, 22.387], [10.462, 7.289, 18.302], [8.219, 5.861, 20.311], [9.478, 0.715, 22.102], [4.139, 2.657, 18.555], [6.948, 7.714, 21.902], [1.828, 0.222, 18.126], [1.749, 9.466, 23.86], [0.238, 5.901, 20.265], [7.0, 5.969, 23.862], [1.676, 10.498, 15.532], [2.67, 9.495, 20.243], [6.759, 4.218, 19.768], [5.404, 9.519, 20.045], [5.628, 2.486, 20.031], [1.458, 7.614, 19.814], [1.536, 4.216, 19.783], [3.115, 5.97, 22.388], [5.701, 0.717, 23.49], [4.558, 9.467, 23.914], [6.996, 2.466, 23.859], [3.854, 9.494, 18.547], [9.207, 9.131, 18.537], [9.809, 5.965, 23.912], [1.698, 4.217, 21.904], [5.357, 4.237, 18.264], [8.365, 2.464, 22.388], [8.366, 5.965, 22.387], [4.556, 2.47, 23.915], [5.301, 8.009, 18.0], [2.867, 2.492, 20.147], [0.157, 9.184, 20.026], [9.476, 4.213, 22.103], [8.139, 2.557, 20.188], [3.116, 2.469, 22.387], [6.948, 0.716, 21.903], [8.356, 2.859, 15.375], [5.701, 4.218, 23.491], [9.391, 2.652, 18.439], [6.946, 4.218, 21.904], [7.278, 9.84, 17.969], [1.698, 0.719, 21.902], [9.477, 7.716, 22.1], [6.594, 7.889, 19.738], [5.646, 3.18, 15.613], [4.246, 5.139, 13.781], [6.653, 0.71, 19.645], [8.193, 4.528, 18.282], [4.227, 7.719, 22.101], [9.808, 9.464, 23.914], [0.971, 0.561, 19.95], [2.842, 5.971, 20.236], [4.132, 6.009, 18.431], [6.645, 5.512, 14.905], [4.281, 0.719, 14.155], [7.06, 2.188, 16.07], [5.196, 4.887, 15.236], [0.241, 3.481, 15.119], [2.782, 7.678, 18.295], [0.077, 7.644, 15.752], [8.282, 5.973, 16.364], [4.95, 0.765, 18.383], [9.455, 5.883, 18.969], [8.135, 6.936, 13.114], [8.078, 7.332, 18.359], [0.104, 1.855, 16.868], [0.03, 4.498, 18.305], [6.78, 0.591, 15.462], [2.102, 2.142, 14.22], [10.189, 9.623, 16.813], [4.416, 5.846, 16.393], [9.626, 0.635, 18.939], [3.175, 0.955, 15.35], [6.088, 1.4, 13.141]]}, "structure_after_r2SCAN": {"cell_angstrom": [10.5, 10.5, 29.0], "elements": "Si Si O O O O Si Si O Si Si Si O O Si O O O O O Si Si Si O Si Si O O Si Si O Si O O O O O Si Si O O O O O O O O O O O Si O Si O O O Si O O O Si O O O O O O O O Si Si O O O O O O O O Hf Hf O Hf Hf O O Hf O O Hf Hf O O O Hf O O O O O O O Hf O O Hf Hf Hf Hf O O Hf Hf O O O Hf Hf O O O O O O Hf O O Hf Hf O O O O Hf O O Hf O O O Hf O Hf O O V V Ag O Ag Ag O V O O O O O O O O O V Ag", "tags": "01010001011101111101010101100000111011110001101110110101101000011001101012222211222222211221121212121111111222211221222111212212121221111122111111111111111111111111", "positions_angstrom": [[0.085, 1.847, 6.156], [1.426, 8.57, 9.269], [5.733, 1.923, 8.819], [0.616, 2.765, 12.082], [9.48, 2.924, 5.525], [9.494, 8.159, 6.096], [8.336, 3.964, 6.152], [2.984, 10.033, 11.374], [6.788, 7.422, 5.866], [2.077, 2.231, 12.638], [6.894, 0.858, 9.253], [6.197, 9.493, 11.388], [6.843, 3.628, 5.577], [4.218, 5.42, 11.112], [4.12, 6.193, 12.548], [3.133, 3.401, 12.25], [5.412, 7.125, 12.778], [2.014, 9.251, 12.414], [8.656, 5.58, 6.047], [9.824, 5.516, 14.686], [0.212, 9.227, 6.447], [0.201, 4.058, 11.176], [4.4, 2.756, 8.424], [9.804, 5.106, 12.032], [8.275, 7.118, 6.528], [6.883, 8.323, 8.926], [2.435, 9.703, 9.865], [4.267, 8.167, 5.085], [3.259, 9.254, 5.835], [3.869, 7.798, 8.203], [1.657, 8.867, 5.724], [5.261, 3.991, 5.838], [7.125, 1.825, 17.76], [6.551, 7.997, 15.11], [2.645, 6.847, 12.438], [4.216, 2.88, 5.213], [6.768, 9.256, 12.882], [1.371, 7.801, 12.114], [6.74, 7.728, 13.535], [3.598, 3.327, 9.658], [1.594, 2.156, 5.607], [10.28, 0.24, 5.96], [2.362, 7.375, 8.631], [5.261, 7.981, 9.068], [2.538, 4.056, 18.275], [8.092, 7.309, 8.148], [8.352, 1.534, 9.161], [2.688, 1.066, 11.677], [6.618, 0.482, 10.837], [3.715, 9.208, 7.405], [0.511, 0.143, 16.81], [6.949, 9.914, 8.429], [5.203, 6.975, 5.764], [7.118, 8.426, 10.533], [8.313, 3.641, 7.732], [0.139, 7.401, 13.059], [9.546, 6.182, 13.243], [0.012, 2.103, 7.758], [0.761, 7.865, 10.577], [4.516, 6.73, 7.204], [3.172, 1.799, 5.884], [5.078, 5.465, 5.138], [3.427, 1.845, 7.495], [1.591, 4.741, 10.64], [9.856, 3.58, 9.885], [3.462, 0.288, 5.328], [4.916, 3.97, 7.45], [3.825, 9.619, 16.401], [4.554, 9.557, 11.398], [9.313, 2.744, 8.626], [3.125, 4.242, 10.88], [0.502, 9.185, 8.066], [0.02, 2.296, 19.923], [3.89, 3.937, 22.108], [1.414, 2.182, 23.866], [4.223, 5.686, 23.92], [9.473, 2.179, 23.92], [1.414, 5.684, 23.866], [5.302, 5.831, 19.842], [5.791, 9.207, 16.453], [2.78, 9.183, 22.393], [6.663, 9.185, 23.864], [5.368, 7.432, 23.494], [0.116, 3.929, 23.495], [3.89, 0.434, 22.109], [1.363, 7.434, 21.907], [0.116, 7.43, 23.494], [3.296, 1.786, 16.58], [7.703, 9.144, 20.293], [0.119, 0.43, 23.496], [8.031, 9.182, 22.393], [10.185, 7.033, 18.316], [7.882, 5.596, 20.315], [9.143, 0.431, 22.108], [3.827, 2.346, 18.565], [6.613, 7.43, 21.907], [1.576, -0.01, 18.114], [1.414, 9.182, 23.866], [-0.091, 5.646, 20.283], [6.664, 5.685, 23.867], [1.405, 10.34, 15.49], [2.376, 9.218, 20.239], [6.438, 3.92, 19.769], [5.103, 9.237, 20.067], [5.296, 2.195, 20.048], [1.161, 7.361, 19.818], [1.213, 3.947, 19.788], [2.779, 5.686, 22.393], [5.366, 0.433, 23.495], [4.222, 9.183, 23.92], [6.661, 2.182, 23.865], [3.563, 9.222, 18.546], [8.936, 8.896, 18.545], [9.474, 5.68, 23.918], [1.363, 3.933, 21.91], [5.046, 3.925, 18.272], [8.03, 2.18, 22.394], [8.03, 5.681, 22.392], [4.22, 2.186, 23.921], [5.053, 7.816, 17.981], [2.515, 2.168, 20.138], [-0.123, 8.942, 20.026], [9.14, 3.929, 22.109], [7.811, 2.274, 20.185], [2.78, 2.185, 22.393], [6.613, 0.432, 21.908], [8.135, 2.645, 15.373], [5.365, 3.934, 23.496], [9.102, 2.396, 18.439], [6.61, 3.934, 21.91], [7.036, 9.646, 17.973], [1.363, 0.435, 21.908], [9.141, 7.432, 22.106], [6.295, 7.612, 19.748], [5.424, 3.036, 15.507], [4.09, 5.148, 13.788], [6.346, 0.424, 19.676], [7.891, 4.29, 18.295], [3.892, 7.435, 22.106], [9.473, 9.18, 23.92], [0.696, 0.333, 19.947], [2.512, 5.688, 20.238], [3.821, 5.7, 18.432], [6.497, 5.392, 14.915], [4.066, 0.442, 14.119], [6.803, 2.023, 16.057], [5.037, 4.765, 15.207], [0.066, 3.24, 15.117], [2.514, 7.397, 18.305], [-0.137, 7.394, 15.854], [8.175, 5.555, 16.342], [4.685, 0.47, 18.378], [9.133, 5.641, 18.997], [8.073, 6.89, 13.144], [7.807, 7.082, 18.388], [-0.161, 1.626, 16.894], [-0.269, 4.255, 18.315], [6.509, 0.415, 15.512], [1.972, 1.976, 14.206], [9.957, 9.392, 16.832], [4.247, 5.632, 16.43], [9.349, 0.392, 18.948], [2.99, 0.673, 15.345], [5.942, 1.263, 13.281]]}, "run_times": ["melt and quench of 2 cells with the learned potential PET-MAD, 64 runs (164 atoms): 2,254 to 5,257 s each on 4 vCPUs (AMD EPYC, Intel Xeon).", "r²SCAN relaxation, 126 runs (164 atoms): 85 to 1,202 s each on 16 vCPUs (AMD EPYC, Intel Xeon).", "HSE06 single point, 4 runs (164 atoms): 884 to 1,703 s each on 16 vCPUs (Intel Xeon)."]}